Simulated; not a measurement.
{"formula": "NdCo2As2", "space_group": "I4/mmm", "property": "orbital make-up of the electronic states", "method": {"name": "r²SCAN, with Löwdin's projections of the states", "program": "our DFT code", "known_error": "In our tests on 61 crystals, our DFT code and VASP agreed within 0.05 eV on a centre and 1 point on a share nine times in ten, but another choice of orbitals often changes a share by 10 to 60% of itself, and typically moves a centre by 0.1 eV, or by 0.3 for an early metal's d and 0.7 for a metal's p."}, "notes": ["Our DFT code projects the states on free atoms' orbitals, made orthogonal by Löwdin's method, and our own script averages over energy, so counts and shares are approximate.", "A shell's centre is the mean energy of the middle 80% of its filled states, over all its element's atoms, and its marks are the means around their 10% and 90% points. Its count includes its share of the bonds, so a formally empty shell has one too.", "Energies are from the Fermi level, and states are counted down to −12 eV, or −17 for Nd 5d, As 4s and As 4p. A shell may have gaps between its marks, so its centre is a mean and needn't be a level. Weight in a distant band can pull a mark far out, and the centre too.", "Densities of states are of both spins, and are converged to about 5%, except beside narrow peaks and in dips. Those at the Fermi level are averaged over about 0.1 eV, so beside a steep edge they take in its tail.", "The rest of the states lies in shells that aren't named, such as most elements' outer s, or in no orbital, as between the atoms. Most metals' empty p shells aren't projected on, so their neighbours' counts and shares take in part of that weight.", "The d shell of Nd is wide enough to take in part of the neighbours' states, so its weight in the filled states and at the Fermi level can be too high.", "The remaining notes are on the crystal's structure and ground state.", "Nd is calculated as trivalent, with its 4f electrons held in the core, so their moment and levels are left out. Its PAW file is pslibrary's, regenerated with an added f projector that was set by agreement with VASP.", "r²SCAN puts the magnetic metals Cr, Fe and Co too low in energy beside many of their compounds, so one that has been made can seem unstable, most of all where that element is among its competing phases.", "r²SCAN can give a metal moments that are too large, or that the real one lacks, and can choose the wrong order."], "caution": "The crystal's structure or ground state is in some doubt; see the notes after the results.", "values": {"filled_shells": {"Nd 5d": {"electrons_per_atom": 2.4, "centre_eV": -3.02, "lower_mark_eV": null, "upper_mark_eV": -0.6}, "Co 3d": {"electrons_per_atom": 8.0, "centre_eV": -2.04, "lower_mark_eV": -4.3, "upper_mark_eV": -0.7}, "As 4s": {"electrons_per_atom": 1.6, "centre_eV": -12.3, "lower_mark_eV": -13.3, "upper_mark_eV": -8.5}, "As 4p": {"electrons_per_atom": 3.7, "centre_eV": -4.65, "lower_mark_eV": -6.4, "upper_mark_eV": -2.2}}, "states_at_the_fermi_level_per_eV_per_atom": 0.38, "mean_states_per_eV_per_atom_in_ranges_from_the_fermi_level": {"−1.5 to 0 eV": 1.04, "−0.3 to 0 eV": 0.42, "0 to 0.3 eV": 0.36, "0 to 1.5 eV": 0.54}, "shares_at_the_fermi_level_percent": {"Co 3d": 53, "Nd 5d": 19, "As 4p": 18, "As 4s": 3, "the rest": 7}, "states_at_the_fermi_level_per_eV_per_atom_of_its_element": {"Nd 5d": 0.36, "Co 3d": 0.51, "As 4s": 0.027, "As 4p": 0.18}}, "structure": {"cell": {"a": 4.041, "c": 10.109}, "sites": [["Nd", "2a", 0, 0, 0], ["Co", "4d", 0, 0.5, 0.25], ["As", "4e", 0, 0, 0.3635]], "relaxed_in": "r²SCAN", "starting_structure": "a calculated one from the Materials Project"}, "ground_state": {"method": "r²SCAN", "program": "our DFT code", "energy_above_hull_meV_per_atom": 65, "magnetic_order_without_4f_moments": "ferromagnetic", "kind_of_order_is_decided_in_this_method": false}, "notes_on_the_results": {"notes": ["Part of Nd 5d lies far down, among the s bands, which pull its lower mark down to −9.4 eV, so that isn't given as a value.", "Within 1.5 eV of the Fermi level the density of states, per eV and atom and averaged over about 0.1 eV, is highest (1.66) at −1.30 eV. It stays above half of that from −2.23 to −0.63 eV, which reaches beyond those 1.5 eV. Within 1.5 eV of the Fermi level it is lowest (0.36) at +0.25 eV.", "The remaining notes are on the crystal's structure and ground state.", "Learned potentials relaxed some other structures of this formula and put them higher, and DFT didn't calculate them, so one may still be lower.", "The magnetic order is undecided, since the lowest states are too close to rank with confidence."]}, "run_times": {"this_property": ["Our DFT code, r²SCAN single point with density of states (5 atoms, 10×10×10 k-mesh, 18×18×18 k-mesh for the density of states, spin-polarised): 29 s on 16 vCPUs (AMD EPYC)."]}}